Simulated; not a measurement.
{"formula": "KThSb2Se6", "space_group": "P2_1/c", "property": "Mössbauer parameters", "of": {"nucleus": "121Sb"}, "method": {"name": "r²SCAN+rVV10", "program": "dft", "known_error": "In our tests its isomer shifts missed 16 measured ones by 0.5 mm/s on average, and its quadrupole couplings missed 83 measured ones of various elements, three of them Sb's, by 10% in the median."}, "notes": ["The parameters are for atoms at rest. Velocities are for the γ ray of 37.13 keV. The coupling is eQVzz, for the ground level's tabulated quadrupole moment Q of −543 mb (Stone, IAEA, INDC(NDS)-0833, 2021). A site's number counts its element's sites in the structure's order.", "The isomer shift is against InSb, from the density at the nucleus by a straight line that is fitted to the measured shifts of 16 sites. In our tests that line put InSb itself at +0.47 mm/s, and not at zero. How well it ranks similar crystals hasn't been tested.", "Spin–orbit coupling is left out, which can move the gradients at and beside Th and Sb. In our tests it moved some heavy elements' by next to nothing, and Bi's in Bi₂Se₃ by over half.", "The remaining notes are on the crystal's structure and ground state.", "Without spin–orbit coupling, a narrow gap in r²SCAN+rVV10 of a compound of Sb, Te, Hg or Tl can be too wide as well as too narrow."], "values": {"sites": {"Sb1": {"isomer_shift_mm_per_s": -6.16, "quadrupole_coupling_mm_per_s": 5.03, "Vzz_1e21_V_per_m2": -11.5, "asymmetry": 0.55, "Vzz_axis": "at 40° to its shortest bond (to Se)"}, "Sb2": {"isomer_shift_mm_per_s": -5.97, "quadrupole_coupling_mm_per_s": 5.68, "Vzz_1e21_V_per_m2": -13.0, "asymmetry": 0.28, "Vzz_axis": "at 29° to its shortest bond (to Se)"}}, "mean_isomer_shift_mm_per_s": -6.06}, "structure": {"cell": {"a": 4.276, "b": 15.122, "c": 17.005, "beta": 92.5}, "sites": [["K", "4e", 0.2363, 0.2135, 0.327], ["Th", "4e", 0.1993, 0.129, 0.5914], ["Sb", "4e", 0.2252, 0.6259, 0.4744], ["Sb", "4e", 0.2504, 0.5247, 0.7026], ["Se", "4e", 0.1636, 0.5319, 0.1988], ["Se", "4e", 0.18, 0.0831, 0.9079], ["Se", "4e", 0.2287, 0.1708, 0.1274], ["Se", "4e", 0.2877, 0.6725, 0.7873], ["Se", "4e", 0.2881, 0.7067, 0.0171], ["Se", "4e", 0.32, 0.014, 0.4409]], "relaxed_in": "r²SCAN+rVV10", "starting_structure": "a calculated one from the Materials Project"}, "ground_state": {"method": "r²SCAN+rVV10", "program": "dft", "energy_above_hull_meV_per_atom": 0, "magnetic_order": "none"}, "notes_on_the_results": {"notes": ["By Löwdin's projections, Sb1's valence shell holds 1.88 s and 2.49 p electrons, of which the p orbital along the axis of Vzz holds 0.89 electrons, and the two across it 0.80 each on average; Sb2's valence shell holds 1.87 s and 2.51 p electrons, of which the p orbital along the axis of Vzz holds 0.91 electrons, and the two across it 0.80 each on average. These counts move charge from anions to cations, so they compare only between sites with like neighbours, and to about 0.03 electron. In our tests an imbalance of under 0.2 electron followed the gradient poorly. In a few test crystals an s electron was worth about −19 mm/s of shift, and a p electron +1."]}, "run_times": {"this_property": ["r²SCAN+rVV10 single point with electric field gradients (40 atoms, 40 k-points): 1.7 min on 16 vCPUs (Intel Xeon).", "r²SCAN+rVV10 single point (40 atoms, 40 k-points): 88 s on 16 vCPUs (Intel Xeon).", "Together these used 51 vCPU-minutes."]}}